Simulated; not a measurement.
{"formula": "Na2GaAlS4", "space_group": "I-4", "property": "spin–orbit splittings at the band edges", "method": {"name": "r²SCAN with spin–orbit coupling", "program": "dft", "known_error": "In our tests on 11 semiconductors with no atom heavier than tellurium, r²SCAN's split-off energies were typically 5% under the measured ones (in Carrier and Wei, arXiv:cond-mat/0403409), while its gaps are usually too narrow, and its spin splittings have had only one test against measurement (Sakano et al., arXiv:1205.3005)."}, "notes": ["The bands, and so the gap, were made self-consistent with spin–orbit coupling, with no atom moved.", "The remaining notes are on the crystal's structure and ground state.", "The gap in r²SCAN is typically 20 to 30% too narrow, by our tests."], "structure": {"cell": {"a": 6.303, "c": 9.111}, "sites": [["Na", "2a", 0, 0, 0], ["Na", "2c", 0, 0.5, 0.25], ["Ga", "2b", 0, 0, 0.5], ["Al", "2d", 0, 0.5, 0.75], ["S", "8g", 0.1852, 0.2505, 0.6272]], "relaxed_in": "r²SCAN", "starting_structure": "a calculated one from the Open Quantum Materials Database"}, "values": {"r²SCAN_gap_without_the_coupling_eV": 3.8, "r²SCAN_gap_with_the_coupling_eV": 3.8, "valence_top_at": "Γ", "conduction_bottom_at": "Γ", "valence_spin_splitting_meV": 0, "valence_spin_splitting_coefficient_α_eV_Å": "under 0.05", "conduction_spin_splitting_meV": 0, "conduction_spin_splitting_coefficient_α_eV_Å": "under 0.05"}, "ground_state": {"method": "r²SCAN", "program": "dft", "energy_above_hull_meV_per_atom": 1, "magnetic_order": "none"}, "notes_on_the_results": {"notes": ["Without the coupling, neither edge is a threefold level that lies clear of the other bands, so no split-off energy is given.", "Spins at the valence edge: the band's two branches lie within 1 meV of each other. Near Γ they have no splitting that is linear in k, or one with a coefficient under 0.05 eV Å. The fit gives about 0.026, which is too small to be resolved here.", "Spins at the conduction edge: the band's two branches lie within 1 meV of each other. Near Γ they have no splitting that is linear in k, or one with a coefficient under 0.05 eV Å."]}, "run_times": {"this_property": ["r²SCAN+SOC single point with band energies (8 atoms, 4×4×4 k-mesh, with a search for the band edges over many further k-points): 10 s on 16 vCPUs (Intel Xeon)."]}}